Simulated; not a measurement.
{"formula": "ZnMn3F8", "space_group": "C222", "property": "band gap", "method": {"name": "HSE06, without phonons or spin–orbit coupling", "program": "dft", "known_error": "We have no test on such salts of divalent manganese, and in our tests on ten ionic halides without moments, to which it gave 4 to 6 eV, HSE06 was 1.1 to 2.6 eV narrower than the measured band gap."}, "notes": ["The least direct gap is taken within one spin.", "Excitations within a partly filled d shell can absorb light far below this gap.", "Coordinates of k are in the reciprocal axes of the conventional cell.", "The remaining notes are on the crystal's structure and ground state.", "r²SCAN+U can choose the wrong magnetic order, or give one to a crystal that really has none."], "caution": "The crystal's structure or ground state is in some doubt; see the notes after the results.", "structure": {"cell": {"a": 5.61, "b": 9.978, "c": 6.242}, "sites": [["Zn", "2a", 0, 0, 0], ["Mn", "2d", 0, 0, 0.5], ["Mn", "4k", 0.25, 0.25, 0.2466], ["F", "4g", 0, 0.2066, 0], ["F", "4h", 0, 0.2136, 0.5], ["F", "8l", 0.2346, 0.0348, 0.2411]], "relaxed_in": "r²SCAN+U (U = 1.7 eV on Mn)", "starting_structure": "a calculated one from the Alexandria database"}, "values": {"band_gap_eV": 4.62, "gap_type": "indirect, but nearly direct", "valence_top_at": "zone-boundary point k = (0.5, 0.5, 0.5)", "conduction_bottom_at": "Γ", "least_direct_gap_eV": 4.65, "least_direct_gap_at": "Γ", "sizes_of_the_largest_moments_within_atomic_spheres_μB": {"Mn": 4.29}}, "ground_state": {"method": "r²SCAN+U", "program": "dft", "energy_above_hull_meV_per_atom": 82, "band_gap_eV": 3.43, "magnetic_order": "ferrimagnetic", "kind_of_order_is_decided_in_this_method": false}, "notes_on_the_results": {"notes": ["Both edges belong to the majority spin.", "The remaining notes are on the crystal's structure and ground state.", "The magnetic order is undecided, since the lowest states are too close to rank with confidence.", "The gap depends on the order: in r²SCAN+U and on the same k-points, another state, with opposed spins and no net moment, has a gap that is 0.13 eV wider."]}, "run_times": {"this_property": ["HSE06 single point with band energies (12 atoms, 36 k-points, bands at 6 k-points, spin-polarised): 47 s on 16 vCPUs (AMD EPYC)."]}}